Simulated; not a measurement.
{"formula": "SrYAgCl6", "space_group": "P-31c", "property": "effective masses", "method": {"name": "r²SCAN+rVV10 without spin–orbit coupling or phonons, as the bare bands' conductivity masses, averaged over each edge's carriers at 300 K", "program": "The DFT code and BoltzTraP2 26.3.1"}, "notes": ["A carrier's mass is the harmonic mean over directions.", "The distance to the next band is the least at one k-point, among the states within 0.1 eV of the edge.", "A density-of-states mass gives the effective density of states at 300 K, and can lie under the conductivity mass where a band isn't parabolic.", "Coordinates of k are in the reciprocal axes of the conventional cell.", "The remaining notes are on the crystal's structure and ground state.", "r²SCAN+rVV10 puts Cu's and Ag's filled d levels too high, so such a compound's gap is typically 1 to 2 eV too narrow, and can close."], "caution": "Some of these results are doubtful; see the notes after them.", "structure": {"cell": {"a": 6.811, "c": 12.606}, "sites": [["Ag", "2c", "1/3", "2/3", 0.25], ["Sr", "2b", 0, 0, 0], ["Y", "2d", "2/3", "1/3", 0.25], ["Cl", "12i", 0.0112, 0.3559, 0.6291]], "relaxed_in": "r²SCAN+rVV10", "starting_structure": "a calculated one from the Alexandria database"}, "values": {"electron_mass_mₑ": 3.1, "electron_masses_by_direction_mₑ": {"in the ab plane": 2.5, "along c": 6.4}, "electron_density_of_states_mass_mₑ": 5.4, "effective_density_of_conduction_states_at_300_K_per_cm3": 3.1e+20, "conduction_bottom_at": "Γ", "distance_to_the_next_conduction_band_eV": 0.0, "hole_mass_mₑ": 21, "hole_masses_by_direction_mₑ": {"in the ab plane": 19, "along c": 24}, "hole_density_of_states_mass_mₑ": 14, "effective_density_of_valence_states_at_300_K_per_cm3": 1.4e+21, "valence_top_at": "near k = (0.33, 0.33, 0.43)", "distance_to_the_next_valence_band_eV": 0.0}, "ground_state": {"method": "r²SCAN+rVV10", "program": "dft", "energy_above_hull_meV_per_atom": 35, "magnetic_order": "none"}, "notes_on_the_results": {"notes": ["With spin–orbit coupling the conduction bottom is at M, so the electrons' masses may differ from these."], "on_the_method": {"known_error": "We have no test on bands as narrow as its electrons' and holes', whose masses depend strongly on the functional, and whose real carriers often hop as small polarons."}}, "run_times": {"this_property": ["r²SCAN+rVV10 single point with band energies, 5 runs (18 atoms, 32 k-points): from 6 s (bands at 24 k-points) to 62 s (bands at 320 k-points) on 16 vCPUs, summing to 2.6 min.", "r²SCAN+rVV10 single point with band energies (18 atoms, 32 k-points, bands at 1 k-point): 20 s on 4 vCPUs (Intel Xeon).", "BoltzTraP2, band interpolation and Boltzmann transport (18 atoms, 11 bands, 134 irreducible k-points): 4 s on 4 vCPUs (AMD EPYC).", "Together these used 44 vCPU-minutes."]}}